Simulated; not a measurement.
{"formula": "BaLaCo2O6", "space_group": "P4/mmm", "property": "vacancy", "of": {"defect": "O vacancy", "site": ["O", "1d", 0.5, 0.5, 0.5], "charge": 0}, "method": {"name": "r²SCAN+U (U = 2.3 eV on Co) supercell, relaxed in a fixed cell", "program": "dft", "known_error": ""}, "notes": ["It is in an antiferromagnetic supercell of 80 atoms that repeats every 11.0 Å.", "The crystal is a metal, so the vacancy's electrons weren't started on chosen atoms, where a U might hold them.", "With a U, the energy of elemental O has a shift that is fitted to measured formation enthalpies.", "An element's sites are numbered in the order in which the structure lists them.", "The remaining notes are on the crystal's structure and ground state.", "r²SCAN+U can choose the wrong magnetic order, or give one to a crystal that really has none."], "caution": "The crystal's structure or ground state is in some doubt; see the notes after the results.", "structure": {"cell": {"a": 3.953, "c": 7.661}, "sites": [["Ba", "1a", 0, 0, 0], ["La", "1b", 0, 0, 0.5], ["Co", "2h", 0.5, 0.5, 0.2509], ["O", "1c", 0.5, 0.5, 0], ["O", "1d", 0.5, 0.5, 0.5], ["O", "4i", 0, 0.5, 0.269]], "relaxed_in": "r²SCAN+U (U = 2.3 eV on Co)", "starting_structure": "a calculated one from the Materials Project"}, "values": {"formation_energy_with_its_atom_put_in_its_element_eV": -0.01, "the_same_with_no_atom_moved_eV": 1.6, "element_as": "O₂'s fitted energy", "change_of_net_moment_muB": 0.0}, "ground_state": {"method": "r²SCAN+U", "program": "dft", "energy_above_hull_meV_per_atom": 69, "magnetic_order": "antiferromagnetic"}, "notes_on_the_results": {"notes": ["Of the sites that DFT relaxed, the cheapest is O2. Since its energy is below zero, the perfect crystal would give up some O to the element.", "Relaxing moves the nearest atoms: 2 Co by 0.08 Å outwards.", "A learned potential (PET-OMat) finds the crystal itself ready to distort, which may be its own error, so DFT started from the undistorted crystal. Other minima weren't looked for, and one may be lower. Also relaxed: O3, 0.43 eV higher (its largest move is O's 0.60 Å); O1, 1.14 eV higher (its largest move is Co's 0.19 Å). That comparison is only on the relaxation's coarser k-points.", "The remaining notes are on the crystal's structure and ground state.", "Learned potentials relaxed some other structures of this formula and put them higher, and DFT didn't calculate them, so one may still be lower.", "The crystal comes out as a metal with its U, which suits insulators: a U favours moments, and an order of charges or orbitals that would open a gap can be missed."]}, "run_times": {"this_property": ["The learned potential PET-OMat, relaxations of a supercell with a vacancy (79 atoms, 3 defect positions): 63 s on 16 vCPUs (AMD EPYC).", "r²SCAN+U relaxation in a fixed cell, 4 runs (16 k-points, spin-polarised): from 81 s (80 atoms, 5 steps) to 5.3 min (79 atoms, 14 steps) on 16 vCPUs (AMD EPYC), summing to 10 min.", "r²SCAN+U single point, 3 runs (spin-polarised): from 19 s (10 atoms, 1,152 k-points) to 6.1 min (79 atoms, 144 k-points) on 16 vCPUs (AMD EPYC), summing to 7.3 min.", "r²SCAN+U single point (10 atoms, 128 k-points, spin-polarised): 14 s on 4 vCPUs (AMD EPYC).", "Together these used 4.9 vCPU-hours.", "Its runs, timed or not, include those on the perfect crystal, but not any shared ones behind its element's energy."]}}